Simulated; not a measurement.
{"step": "AlHI2* → AlHI* + I*", "face": "CoAl(110)", "about": "Part of a network of reactions for the thermal atomic layer deposition of CoAl on itself. The slab was cut from the crystal at rev-vdW-DF2's lattice (a = 2.839 Å), and is 6.2 Å thick, with its lowest 50% of atoms held and Al and Co outermost. It's the face that NiAl and RhAl have lowest in rev-vdW-DF2, and its surface energy is 5% above that of CoAl's own lowest, (210), at the middle of the film's range of chemical potentials. In rev-vdW-DF2's tests of this slab with Cl, CO and an adatom, a finer k-mesh than the energies' moved an energy of adsorption by up to 0.02 eV (0.8%), a wider cell (where the site was the same) by 0.006 eV (0.3%), and more held layers by 0.04 eV (1.9%), where the percentages are of those energies' mean size. The clean slab has no moment in rev-vdW-DF2, but r²SCAN+rVV10 has a magnetic state that is 41 meV an atom lower, which isn't used.", "method": "Plane-wave PAW DFT in our DFT code. rev-vdW-DF2 made the structures and vibrations, from starts that learned potentials proposed, and r²SCAN+rVV10, optB88-vdW and RPBE are single points on those structures. optB88-vdW is close kin to rev-vdW-DF2, so their agreement shows little, and RPBE has no dispersion, so it binds large fragments too weakly. A star marks what is adsorbed. Each fragment is alone in its cell on a clean face, where a film that grows is crowded and rough. Energies are electronic, with no zero-point energy unless they say so. The slab is Al32Co32, with its lowest 32 atoms held, in a cell of 0.91 nm² by 22.5 Å, with a dipole correction. Its k-mesh is 2×2 shifted for structures and 3×3 shifted for energies, which are extrapolated from a Gaussian smearing of 0.2 eV. Each energy had a search for lower electronic states. rev-vdW-DF2's also tested for a magnet, and the other methods have spin only where it found one. Wavenumbers are with the slab held still, so by the reduced mass the stretch of a bond to one of its atoms is too low, by up to about half where that atom is much the lighter. Reactants and products are each at their lowest found, and apart, from runs that aren't among those timed here. Free molecules and solids were relaxed in rev-vdW-DF2 too, in cells and meshes of their own, and each method has one cutoff for them and the slab. Atoms count as bonded within 1.22 times the sum of their covalent radii plus 0.1 Å, and hollows of different stacking aren't told apart.", "search": "The learned potential PET-MAD began 18 scans and 40 guesses with the bonds half made, and refined the lowest, which it also tried at 24 other places. Another learned potential climbed from 32 copies of the lowest tops. DFT tried 2 of the lowest paths, and a lower one may exist. Moves between sites and conformers are taken to be faster than the step. One calculator jumped between all these structures, which is the likely cause of any warning on its trajectory's energy.", "known_errors": ["Against 15 barriers of small molecules on Ru, Rh, Ir and NiAl, derived from measurements (three are those of functionals that match molecular beams, one of them RPBE), the mean absolute error was 0.41 eV (46% of the mean size) in rev-vdW-DF2, 0.50 (55%) in r²SCAN+rVV10, 0.35 (39%) in optB88-vdW and 0.16 (18%) in RPBE. On average rev-vdW-DF2 put the 7 from the gas 0.56 eV (77%) too low, the 5 splittings on the surface 0.29 eV (31%) too low and the 3 recombinations 0.28 eV (22%) too high. In rev-vdW-DF2, 29 differences between them of over 0.2 eV (0.87 on average) were 58% off, and 86% had the right sign. So rev-vdW-DF2 missed our pass mark (0.2 eV and 25%, with differences under 50% off and 85% right in sign). RPBE met it. Trends between faces are barely tested. No measured case had a halogen, a precursor or a large ligand, or was on Mo or a silicide.", "In all 26 whole reactions that were checked against tabulated enthalpies (of metal halides, carbonyls and RuO₄), all four methods put the way from the gaseous precursor to the film too far uphill, by a mean 1.6 to 1.9 eV a molecule (47% to 57% of the mean size). Their spread doesn't show this error, and how it's shared among the steps is unknown.", "A random 162 steps were searched again on PET-MAD alone, about three times as hard and from another seed. In rev-vdW-DF2 its top was over 0.1 eV lower (about 14% of a typical barrier) in 24, and that much higher in 11. Only 10 of the lower ones were converged saddles that lead to the products, and those were at most 0.5 eV lower.", "As a test of the program alone, VASP made r²SCAN+rVV10 single points on the same structures for 1099 steps of smaller fragments without spin. Its barriers differed from our DFT code's by a mean 0.004 eV (0.6% of their mean size), and by at most 0.03."], "outcome": "The top is a saddle that was converged on DFT's forces, with a negative curvature along its mode. DFT relaxations from its two sides gave the structures before and after it. Those could stop at 0.05 eV/Å, so either may be a shelf and no true minimum.", "top_above_the_reactants_eV": {"rev-vdW-DF2": 0.21, "r²SCAN+rVV10": 0.27, "optB88-vdW": 0.15, "RPBE": 0.18, "range": "0.12 eV, 59% of their mean size (0.12 eV without RPBE)"}, "top_above_the_free_molecule_eV": {"rev-vdW-DF2": -3.27, "r²SCAN+rVV10": -3.58, "optB88-vdW": -3.11, "RPBE": -1.98, "range": "1.60 eV, 54% of their mean size (0.47 eV without RPBE)", "signs": "agree"}, "reaction_energy_eV": {"rev-vdW-DF2": -0.42, "r²SCAN+rVV10": -0.56, "optB88-vdW": -0.46, "RPBE": -0.76, "range": "0.34 eV, 62% of their mean size (0.14 eV without RPBE)", "signs": "agree"}, "rates": {"about": "By transition-state theory, at kT/h over the highest in free energy of the top and the two sides, with no tunnelling, diffusion or count of equivalent paths. Where two fragments meet, a constant is per site, and is to be multiplied by both coverages. The adsorbate's atoms vibrate harmonically on a rigid slab, with imaginary modes and those under 50 cm⁻¹ raised to that, which understates the entropy of what is loosely bound.", "°C": [200, 300, 400], "forward": {"rev-vdW-DF2_zero_point_change_to_the_top_eV": -0.01, "rev-vdW-DF2_prefactor_over_the_top_at_300_°C_per_s": "2.4e+12", "log10_rate_constant_per_s": {"rev-vdW-DF2": [10.3, 10.7, 10.9], "r²SCAN+rVV10": [9.6, 10.1, 10.5], "optB88-vdW": [10.9, 11.1, 11.3], "RPBE": [10.5, 10.9, 11.1], "range": [1.3, 1.0, 0.8], "range_without_RPBE": [1.3, 1.0, 0.8]}}, "backward": {"rev-vdW-DF2_zero_point_change_to_the_top_eV": 0.0, "rev-vdW-DF2_prefactor_over_the_top_at_300_°C_per_s": "1.8e+12", "log10_rate_constant_per_s": {"rev-vdW-DF2": [5.6, 6.8, 7.6], "r²SCAN+rVV10": [3.5, 5.0, 6.1], "optB88-vdW": [5.8, 6.9, 7.7], "RPBE": [2.2, 4.0, 5.2], "range": [3.6, 2.9, 2.5], "range_without_RPBE": [2.3, 1.9, 1.6]}}, "from_the_gas": {"about": "Of an ideal gas that is trapped at every collision, and then either leaves or takes this step, on 15 sites a nm².", "collisions_per_site_and_s_at_10_Pa": [4800.0, 4400.0, 4000.0], "log10_chance_per_collision": {"rev-vdW-DF2": [0.0, 0.0, 0.0], "r²SCAN+rVV10": [0.0, 0.0, 0.0], "optB88-vdW": [0.0, 0.0, 0.0], "RPBE": [0.0, 0.0, 0.0], "range": [0.0, 0.0, 0.0], "range_without_RPBE": [0.0, 0.0, 0.0]}}}, "in_rev-vdW-DF2": {"apart": {"AlHI2*": "Al to 2 Al and 2 Co; I to 2 Al and 2 Co (×2)", "AlHI*": "Al to 2 Al and 2 Co; H to 1 Co", "I*": "I to 2 Al and 2 Co"}, "along_the_path": {"before": {"eV_against_the_top_on_the_structures_mesh": -0.16, "parting_Al1–I3_Å": 3.1, "bonded": "Al to 2 Al and 2 Co; I to 2 Al and 2 Co (×2)"}, "top": {"eV_against_the_top_on_the_structures_mesh": 0.0, "parting_Al1–I3_Å": 3.72, "bonded": "Al to 2 Al and 2 Co; I to 1 Al and 1 Co; I to 2 Al and 2 Co"}, "after": {"eV_against_the_top_on_the_structures_mesh": -0.01, "parting_Al1–I3_Å": 4.07, "bonded": "Al to 2 Al and 2 Co; I to 2 Al and 1 Co; I to 2 Al and 2 Co"}}, "at_the_top": {"bonds_to_the_slab_Å": {"Al1–Co(s)": [2.28, 2.5], "Al1–Al(s)": [2.81, 2.82], "I3–Co(s)": [2.57], "I3–Al(s)": [3.04], "I4–Co(s)": [2.59, 2.66], "I4–Al(s)": [3.04, 3.05]}, "own_bonds_Å": {"Al1–H2": 1.59}, "bader_charge_e": 0.12, "bader_charges_e": {"Al1": 1.57, "H2": -0.69, "I3": -0.41, "I4": -0.36}, "work_function_eV": {"clean": 5.0, "with_it": 4.92}, "d_band_centre_of_the_bonded_atoms_when_clean_eV": -0.72, "largest_move_of_a_slab_atom_Å": 0.19, "wavenumbers_cm-1": "12i 32 34 76 108 116 140 141 312 392 489 1871", "structure_Å": "Al1 0.00 0.00 1.82; H2 0.06 0.04 3.41; I3 -2.51 -2.68 2.38; I4 1.88 2.67 2.14; Al(s) 1.85 -0.96 -0.07; Al(s) -1.53 1.43 -0.06; Co(s) -0.62 -0.88 -0.19; Co(s) 0.98 1.40 -0.01; Al(s) -3.13 -0.89 0.00; Co(s) -2.25 -3.23 -0.12; Al(s) 0.08 3.76 -0.06; Al(s) 3.50 1.34 -0.06; Co(s) 2.58 3.66 -0.15"}}, "notes": ["No barrier was sought between the gas and its adsorbed state."], "run_times": ["a search for a fragment's poses with the learned potential PET-MAD (68 atoms): 159 s on 16 vCPUs (AMD EPYC).", "a search for a step's saddles with the learned potential PET-MAD (68 atoms): 430 s on 16 vCPUs (AMD EPYC).", "rev-vdW-DF2 search for a saddle and its ends in our DFT code, with the learned potential PET-MAD choosing the steps, 2 runs (68 atoms): 142 to 175 s each on 16 vCPUs (AMD EPYC).", "rev-vdW-DF2 relaxation of a slab in our DFT code (64 atoms): 17 s on 16 vCPUs (AMD EPYC).", "rev-vdW-DF2 single point on a slab in our DFT code, with a search for lower electronic states, 3 runs (64 to 68 atoms): 11 to 234 s each on 16 vCPUs (AMD EPYC).", "r²SCAN+rVV10 single point on a slab in our DFT code, with a search for lower electronic states, 2 runs (64 to 68 atoms): 62 to 77 s each on 16 vCPUs (AMD EPYC).", "optB88-vdW single point on a slab in our DFT code, with a search for lower electronic states, 2 runs (64 to 68 atoms): 23 s each on 16 vCPUs (AMD EPYC).", "RPBE single point on a slab in our DFT code, with a search for lower electronic states, 2 runs (64 to 68 atoms): 15 to 19 s each on 16 vCPUs (AMD EPYC).", "searches for saddles and their ends with a learned potential, and not DFT (68 atoms): 20 s on one shared H100.", "rev-vdW-DF2 force constants of an adsorbate by finite differences in our DFT code (68 atoms): 183 s on 16 vCPUs (AMD EPYC)."]}